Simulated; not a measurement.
{"formula": "MgV4O10", "space_group": "P-1", "property": "refractive index and optical absorption", "method": {"name": "r²SCAN+U by independent particles, moved to HSE06's gap, without excitons, local fields, phonons or spin–orbit coupling", "program": "dft", "known_error": "We have no test on magnets, and in our tests on 54 other crystals with direct gaps over 1.2 eV, it missed the refractive index measured below the gap by 3% on average."}, "notes": ["The onsets share the error of HSE06's gap. In our tests on seven magnetic oxides of Ti or V, HSE06's gap was 0.9 to 2.2 eV wider than the measured one.", "Coordinates of k are in the reciprocal axes of the conventional cell.", "The remaining notes are on the crystal's structure and ground state.", "r²SCAN+U can choose the wrong magnetic order, or give one to a crystal that really has none.", "A U can give moments to a compound with one d electron that really has none, as it does the metal SrVO₃, and VO₂, whose ions really pair."], "caution": "Some of these results are doubtful; see the notes after them.", "structure": {"cell": {"a": 4.946, "b": 5.268, "c": 7.766, "alpha": 101.8, "beta": 108.23, "gamma": 99.89}, "sites": [["Mg", "1a", 0, 0, 0], ["V", "2i", 0.1553, 0.5965, 0.2072], ["V", "2i", 0.3328, 0.7756, 0.6814], ["O", "2i", 0.057, 0.7481, 0.7789], ["O", "2i", 0.1462, 0.354, 0.9536], ["O", "2i", 0.1866, 0.7742, 0.4499], ["O", "2i", 0.388, 0.9419, 0.1872], ["O", "2i", 0.4772, 0.5123, 0.6943]], "relaxed_in": "r²SCAN+U (U = 1 eV on V)", "starting_structure": "a calculated one from the Materials Project"}, "values": {"refractive_index_at_long_wavelengths": 2.18, "electronic_permittivity": 4.73, "refractive_index_at_589_nm": 2.28, "refractive_index_at_589_nm_by_polarisation": {"at 28° from a": 2.16, "at 27° from b": 2.2, "at 41° from c": 2.45}, "birefringence_at_long_wavelengths": 0.25, "birefringence_at_589_nm": 0.292, "abbe_number": null, "onset_of_direct_absorption_at_1_per_μm_eV": 2.8, "onset_above_band_gap_eV": 0.22, "onset_of_direct_absorption_at_10_per_μm_eV": 3.25, "direct_absorption_at_589_nm_per_μm": 0, "efficiency_of_an_ideal_solar_cell_0.5_μm_thick_by_direct_absorption_percent": 6.5}, "ground_state": {"method": "r²SCAN+U", "program": "dft", "energy_above_hull_meV_per_atom": 17, "magnetic_order": "ferromagnetic", "kind_of_order_is_decided_in_this_method": false}, "notes_on_the_results": {"notes": ["Every transition is moved up by 1.47 eV, which makes the least direct gap 2.71 eV, as in HSE06. The band gap in HSE06 is 2.58 eV, and without phonons nothing is absorbed between the two.", "The transition across r²SCAN+U's least direct gap, at a point near k = (−0.01, 0.08, 0.25), is weak: its Kane energy 2|p|²/m is 0.04 eV, as a mean over polarisations. The first transition at that point whose mean Kane energy is 1 eV or more lies 2.94 eV higher.", "Some polarisation reaches 1 per μm at 2.71 eV, and at 3.06 eV all of them do, a spread of 0.35 eV. The first polarisation lies at 28° from c and the last at 31° from a, 53° apart.", "Up to 10 eV, the mean ε₂, smoothed, has peaks of 1.3 at 3.3 eV, 6.6 at 5.7 eV and 5.1 at 9.1 eV.", "The mean index rises by 0.0982 from 656 to 486 nm, for an Abbe number of 13.0, which doesn't count, since the crystal absorbs at or near those wavelengths.", "Sunlight (AM1.5G) offers 5.3 mA/cm² above the band gap of 2.58 eV, of which a film 500 nm thick on a mirror, with no reflection at its front, absorbs 3.1 by direct transitions. With only the radiative loss of a perfect absorber with that gap, a film's efficiency would be 6.5%. That is as uncertain as the absorption near the edge.", "The shift exceeds the gap that it corrects, so the strength of the absorption near the edge is uncertain. Where that absorption is strong, the index is uncertain too, even at long wavelengths. In a magnet one shift for all transitions is crude, and those within an ion's own shell, which colour many such crystals, are missing.", "The remaining notes are on the crystal's structure and ground state.", "Learned potentials relaxed some other structures of this formula and put them higher, and DFT didn't calculate them, so one may still be lower.", "The magnetic order is undecided, since the lowest states are too close to rank with confidence.", "The gap depends on the order: in r²SCAN+U and on the same k-points, another state, with opposed spins and no net moment, has a gap that is 0.22 eV wider."]}, "run_times": {"this_property": ["HSE06 single point with band energies (15 atoms, 48 k-points, bands at 6 k-points, spin-polarised): 50 s on 16 vCPUs (AMD EPYC).", "r²SCAN+U single point with independent-particle optics, 2 runs (15 atoms, 320 k-points, spin-polarised): 71 s (1 k-point for the optics, 40 empty bands) and 10 min (62 empty bands) on 16 vCPUs (AMD EPYC).", "Together these used 3.3 vCPU-hours."]}}